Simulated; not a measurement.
{"material": "amorphous Mg₀.₇Ta₀.₃O₁.₄₅ on Ge", "family": "amorphous insulators on silicon, germanium and other cubic channels", "design": {"channel": "Ge", "host": "Mg", "guest": "Ta", "share": 0.3, "nitrogen": 0}, "what": "one periodic stack of amorphous Mg₀.₇Ta₀.₃O₁.₄₅ and Ge(001), with two interfaces", "formula": "Mg42Ta18Ge88O103", "method": "A stack is periodic, with two abrupt interfaces on Ge(001), and has no native oxide, interlayer, hydrogen or fixed charge. The insulator has just enough extra anions to take the electrons of the faces' cut bonds. The insulator was melted and quenched between the faces by the learned potential PET-MAD, with every mass set to 25 u, under restraints that keep the channel whole, its back bonds free of anions, the anions apart and the film unpolarised. Then r²SCAN relaxed it for up to about eight steps at one k-point, with the channel's inner planes held, and lined up the two sides by the potentials at their atoms. The insulator's edges are medians over 6 cells of the glass alone, which PET-MAD quenched and r²SCAN relaxed. They are from PBE0 with 1/ε∞ of exact exchange, in one snapshot of PET-MAD's zero-point and 300 K vibrations. The channel's edges are HSE06's at r²SCAN's lattice, with the valence edge raised as spin–orbit coupling raises r²SCAN's. The code is our DFT code, but for the channel's lattice and spin–orbit shift and the glass's ε∞, which are VASP's.", "check_against_measurements": {"summary": "This method failed its check, against internal photoemission from one group on 12 channels and photoemission from seven groups on silicon. Between channels, a change in the insulator's conduction edge over the channel's valence edge was 0.68 eV off (root mean square), where 0.5 was allowed and predicting no change gives 0.70. A change of insulator was 0.69 eV off for electrons, against 0.64, and 0.87 for holes, against 0.92. Without silica, both were about twice as far off as predicting no change. Against internal photoemission, the conduction edges of insulators other than silica lay 0.5 eV too low on silicon, on average, and 0.5 eV too high on germanium. Barriers for holes were 0.7 eV too high on average, and Al₂O₃'s and HfO₂'s on silicon 0.9 to 2.3 eV too high. Nine of the alloy channels weren't compared, SiGe among them. The channel's gap, which the barrier for electrons subtracts, is unchecked, as are the density, the permittivity and the bonds.", "properties": {}}, "caveats": ["The potential feels no long-range field, and it sets where the ions near the interface end up, and so the interface's dipole. Melting eight pairs again in r²SCAN moved their mean barriers by up to 0.7 eV, and the standard errors leave that out.", "A stack has a gap if r²SCAN gives it over 0.3 eV at its one k-point. The others are averaged in, and the mean is unsound if they are the majority.", "By our own rule, a cell is partly crystallised if its cations' strongest Bragg peak is over half a perfect crystal's. Glassy ones have 0.15 to 0.4 of it, and some lie between.", "The hybrid's gaps of these glasses can miss those of real films by about 2 eV either way. Silica's is 9.9 eV against a measured 8.9 (Afanas'ev and Stesmans, 2000)."], "this_stack": {"electron_barrier_ev": 2.256, "hole_barrier_ev": 3.369, "r2scan_gap_at_one_k_point_ev": 0.414}, "mean_of_all_stacks": {"electron_barrier_ev": 2.639, "hole_barrier_ev": 2.986, "percent_with_a_gap": 90.0}, "partly_crystallised": false, "strongest_bragg_peak_of_the_cations": 0.229, "mean_atom_of_the_channel_faces": {"bonds_to_insulator_anions": 2.062, "bonds_to_insulator_cations": 0.25, "bonds_along_the_face": 0.0, "share_with_under_four_bonds": 0.062}, "largest_force_left_ev_angstrom": 0.039, "quench_ps": 13.8, "structure_from_learned_potential": {"lattice_angstrom": [[11.361, 0.0, 0.0], [0.0, 11.361, 0.0], [0.0, 0.0, 32.448]], "sites_fractional": [["Ge", 0.0076, 0.0126, 0.437], ["Ge", 0.2193, 0.2263, 0.4405], ["Ge", 0.9907, 0.538, 0.4457], ["Ge", 0.2867, 0.7642, 0.4341], ["Ge", 0.5128, 0.9963, 0.4399], ["Ge", 0.74, 0.2334, 0.4358], ["Ge", 0.5252, 0.5234, 0.4308], ["Ge", 0.7331, 0.7465, 0.4509], ["Ge", 0.1158, 0.3871, 0.4011], ["Ge", 0.3755, 0.1224, 0.3981], ["Ge", 0.1315, 0.8771, 0.3961], ["Ge", 0.3802, 0.6234, 0.3882], ["Ge", 0.6358, 0.3777, 0.3922], ["Ge", 0.8818, 0.1284, 0.3915], ["Ge", 0.6363, 0.8718, 0.3953], ["Ge", 0.8636, 0.646, 0.3965], ["Ge", 0.0048, 0.2596, 0.3515], ["Ge", 0.2535, 0.0017, 0.3514], ["Ge", 0.0022, 0.7539, 0.3522], ["Ge", 0.2456, 0.4951, 0.3517], ["Ge", 0.4987, 0.2511, 0.3525], ["Ge", 0.7525, 0.0012, 0.3507], ["Ge", 0.5057, 0.7562, 0.3494], ["Ge", 0.7582, 0.5058, 0.3505], ["Ge", 0.125, 0.125, 0.3064], ["Ge", 0.375, 0.375, 0.3064], ["Ge", 0.125, 0.625, 0.3064], ["Ge", 0.375, 0.875, 0.3064], ["Ge", 0.625, 0.125, 0.3064], ["Ge", 0.875, 0.375, 0.3064], ["Ge", 0.625, 0.625, 0.3064], ["Ge", 0.875, 0.875, 0.3064], ["Ge", 0.0, 0.0, 0.2626], ["Ge", 0.25, 0.25, 0.2626], ["Ge", 0.0, 0.5, 0.2626], ["Ge", 0.25, 0.75, 0.2626], ["Ge", 0.5, 0.0, 0.2626], ["Ge", 0.75, 0.25, 0.2626], ["Ge", 0.5, 0.5, 0.2626], ["Ge", 0.75, 0.75, 0.2626], ["Ge", 0.125, 0.375, 0.2188], ["Ge", 0.375, 0.125, 0.2188], ["Ge", 0.125, 0.875, 0.2188], ["Ge", 0.375, 0.625, 0.2188], ["Ge", 0.625, 0.375, 0.2188], ["Ge", 0.875, 0.125, 0.2188], ["Ge", 0.625, 0.875, 0.2188], ["Ge", 0.875, 0.625, 0.2188], ["Ge", 0.0, 0.25, 0.1751], ["Ge", 0.25, 0.0, 0.1751], ["Ge", 0.0, 0.75, 0.1751], ["Ge", 0.25, 0.5, 0.1751], ["Ge", 0.5, 0.25, 0.1751], ["Ge", 0.75, 0.0, 0.1751], ["Ge", 0.5, 0.75, 0.1751], ["Ge", 0.75, 0.5, 0.1751], ["Ge", 0.125, 0.125, 0.1313], ["Ge", 0.375, 0.375, 0.1313], ["Ge", 0.125, 0.625, 0.1313], ["Ge", 0.375, 0.875, 0.1313], ["Ge", 0.625, 0.125, 0.1313], ["Ge", 0.875, 0.375, 0.1313], ["Ge", 0.625, 0.625, 0.1313], ["Ge", 0.875, 0.875, 0.1313], ["Ge", 0.9987, 0.0031, 0.0841], ["Ge", 0.2532, 0.2461, 0.0859], ["Ge", 0.9991, 0.4978, 0.0893], ["Ge", 0.2509, 0.7519, 0.0855], ["Ge", 0.499, 0.0036, 0.0858], ["Ge", 0.7521, 0.2496, 0.0867], ["Ge", 0.4983, 0.5047, 0.0853], ["Ge", 0.7479, 0.755, 0.0857], ["Ge", 0.116, 0.3693, 0.0451], ["Ge", 0.3647, 0.1128, 0.0399], ["Ge", 0.1269, 0.8781, 0.0405], ["Ge", 0.3763, 0.6305, 0.0387], ["Ge", 0.6301, 0.3794, 0.0445], ["Ge", 0.8711, 0.1277, 0.0383], ["Ge", 0.6281, 0.884, 0.0397], ["Ge", 0.8801, 0.6264, 0.047], ["Ge", 0.98, 0.2695, 0.9934], ["Ge", 0.257, 0.9553, 0.9838], ["Ge", 0.0098, 0.7319, 0.9998], ["Ge", 0.2219, 0.5107, 0.0036], ["Ge", 0.5125, 0.2428, 0.0043], ["Ge", 0.7252, 0.0334, 0.9908], ["Ge", 0.4938, 0.7751, 0.9935], ["Ge", 0.7751, 0.4902, 0.0026], ["O", 0.4774, 0.3096, 0.9566], ["Ta", 0.8551, 0.3752, 0.528], ["Ta", 0.3727, 0.1699, 0.7637], ["Mg", 0.7528, 0.6817, 0.8431], ["Mg", 0.9024, 0.9158, 0.5294], ["O", 0.242, 0.4677, 0.7118], ["O", 0.5163, 0.7424, 0.5432], ["O", 0.3629, 0.3576, 0.7872], ["O", 0.0307, 0.0339, 0.5481], ["Mg", 0.4079, 0.8432, 0.5087], ["O", 0.4663, 0.9556, 0.5774], ["O", 0.1258, 0.6292, 0.9812], ["Ta", 0.1631, 0.6871, 0.5281], ["Mg", 0.5978, 0.276, 0.5805], ["O", 0.0013, 0.3119, 0.5347], ["O", 0.3595, 0.658, 0.9231], ["Ta", 0.0947, 0.7853, 0.7386], ["O", 0.6407, 0.866, 0.6215], ["O", 0.1018, 0.1283, 0.4606], ["Mg", 0.7495, 0.7153, 0.9404], ["O", 0.4277, 0.8887, 0.6608], ["O", 0.1763, 0.868, 0.9464], ["Mg", 0.8932, 0.2855, 0.7542], ["O", 0.5744, 0.2898, 0.8558], ["Mg", 0.9493, 0.5797, 0.6693], ["Mg", 0.6505, 0.3401, 0.7528], ["O", 0.1932, 0.179, 0.7637], ["Mg", 0.9456, 0.8334, 0.9002], ["Ta", 0.7763, 0.6158, 0.5754], ["O", 0.2616, 0.9686, 0.8671], ["Ta", 0.06, 0.5819, 0.8553], ["Ta", 0.417, 0.0302, 0.8649], ["O", 0.5239, 0.813, 0.7561], ["O", 0.4043, 0.8618, 0.4443], ["O", 0.5187, 0.9882, 0.4952], ["O", 0.4304, 0.4639, 0.5538], ["Mg", 0.2423, 0.1526, 0.6215], ["O", 0.6179, 0.1449, 0.9787], ["Mg", 0.7934, 0.1194, 0.5906], ["Ta", 0.6751, 0.1246, 0.8067], ["O", 0.0037, 0.3491, 0.7078], ["Mg", 0.4216, 0.7726, 0.5958], ["O", 0.6555, 0.6169, 0.6154], ["O", 0.2062, 0.789, 0.7809], ["Mg", 0.319, 0.2406, 0.9419], ["Mg", 0.5419, 0.5851, 0.5176], ["O", 0.8611, 0.7009, 0.637], ["O", 0.3659, 0.1466, 0.824], ["Ta", 0.3934, 0.4533, 0.6083], ["O", 0.9614, 0.2312, 0.8595], ["Ta", 0.5867, 0.4539, 0.8457], ["Mg", 0.1482, 0.0086, 0.9118], ["Mg", 0.7594, 0.0846, 0.7015], ["O", 0.2764, 0.958, 0.5165], ["O", 0.9553, 0.8427, 0.7587], ["O", 0.1672, 0.5494, 0.8984], ["Mg", 0.2564, 0.8996, 0.6696], ["O", 0.9468, 0.127, 0.7326], ["Mg", 0.3684, 0.3108, 0.8475], ["O", 0.1359, 0.5407, 0.8074], ["O", 0.5882, 0.6388, 0.8625], ["O", 0.6104, 0.6355, 0.457], ["O", 0.7637, 0.8826, 0.6967], ["Mg", 0.8255, 0.4283, 0.9181], ["O", 0.9257, 0.4384, 0.7804], ["Ta", 0.4707, 0.7276, 0.8893], ["O", 0.8415, 0.1511, 0.6488], ["Ta", 0.3911, 0.4422, 0.739], ["O", 0.5588, 0.0214, 0.8316], ["Mg", 0.395, 0.0809, 0.5369], ["O", 0.4177, 0.5972, 0.7539], ["Ta", 0.5174, 0.0167, 0.6299], ["Mg", 0.1876, 0.703, 0.9279], ["Mg", 0.5022, 0.9352, 0.7174], ["O", 0.1669, 0.5493, 0.5562], ["O", 0.7444, 0.4733, 0.8641], ["O", 0.4312, 0.4702, 0.8666], ["O", 0.4013, 0.8936, 0.9774], ["O", 0.265, 0.2651, 0.4902], ["O", 0.2375, 0.1274, 0.5632], ["O", 0.2893, 0.7124, 0.487], ["O", 0.2642, 0.7784, 0.5668], ["O", 0.9209, 0.759, 0.9559], ["O", 0.5316, 0.3753, 0.6285], ["Mg", 0.3145, 0.4772, 0.9111], ["O", 0.9221, 0.9354, 0.4703], ["Mg", 0.2116, 0.8223, 0.8409], ["O", 0.7524, 0.0095, 0.5446], ["O", 0.2383, 0.0896, 0.9555], ["O", 0.2668, 0.3563, 0.6199], ["O", 0.5852, 0.0674, 0.6869], ["O", 0.8855, 0.3924, 0.9795], ["O", 0.7674, 0.2649, 0.7984], ["Mg", 0.5083, 0.2376, 0.6752], ["O", 0.3708, 0.0243, 0.7412], ["O", 0.8906, 0.4619, 0.4771], ["O", 0.7634, 0.2737, 0.7124], ["Mg", 0.5949, 0.2322, 0.9185], ["O", 0.7887, 0.762, 0.5516], ["O", 0.766, 0.0771, 0.8577], ["O", 0.908, 0.5101, 0.5684], ["O", 0.8137, 0.4546, 0.6574], ["O", 0.0565, 0.8115, 0.5422], ["O", 0.735, 0.0273, 0.7669], ["O", 0.7009, 0.5202, 0.5363], ["O", 0.4071, 0.138, 0.6368], ["O", 0.657, 0.6525, 0.6949], ["O", 0.7442, 0.5478, 0.9533], ["Ta", 0.8812, 0.1415, 0.8974], ["O", 0.1347, 0.9501, 0.7147], ["Mg", 0.2278, 0.6039, 0.6675], ["O", 0.7759, 0.7979, 0.8872], ["O", 0.1911, 0.752, 0.6901], ["Ta", 0.1713, 0.9505, 0.5618], ["Mg", 0.6422, 0.4989, 0.6636], ["Mg", 0.8908, 0.6119, 0.776], ["Mg", 0.6404, 0.8723, 0.5563], ["Mg", 0.1164, 0.1819, 0.5238], ["O", 0.0728, 0.629, 0.479], ["O", 0.3795, 0.2647, 0.715], ["Mg", 0.6476, 0.1142, 0.5096], ["O", 0.0913, 0.7511, 0.8752], ["O", 0.3725, 0.6035, 0.6307], ["O", 0.4679, 0.4669, 0.4761], ["O", 0.9182, 0.6483, 0.8344], ["O", 0.5101, 0.2165, 0.5331], ["Mg", 0.8704, 0.3767, 0.834], ["O", 0.574, 0.7404, 0.9472], ["O", 0.0055, 0.2252, 0.9407], ["O", 0.1982, 0.9695, 0.6194], ["O", 0.7655, 0.0115, 0.9385], ["Ta", 0.1042, 0.111, 0.7217], ["Mg", 0.1424, 0.3643, 0.667], ["O", 0.0938, 0.5266, 0.6452], ["O", 0.0059, 0.3193, 0.6252], ["O", 0.373, 0.7539, 0.8426], ["O", 0.0136, 0.6297, 0.7289], ["O", 0.7445, 0.7013, 0.7814], ["Mg", 0.3829, 0.7502, 0.7805], ["O", 0.772, 0.2609, 0.489], ["O", 0.6319, 0.1251, 0.4472], ["Mg", 0.0629, 0.4527, 0.5902], ["O", 0.7676, 0.2882, 0.5686], ["Mg", 0.6827, 0.9418, 0.8887], ["O", 0.9829, 0.0035, 0.898], ["Mg", 0.5966, 0.6574, 0.7532], ["Mg", 0.0815, 0.4741, 0.7529], ["Ta", 0.8881, 0.3063, 0.6649], ["O", 0.5508, 0.1961, 0.7713], ["Mg", 0.7806, 0.8578, 0.7578], ["O", 0.6015, 0.4745, 0.789], ["Mg", 0.4109, 0.3398, 0.5091], ["O", 0.2635, 0.4143, 0.9648], ["O", 0.9703, 0.4505, 0.8796], ["Ta", 0.7222, 0.7663, 0.659], ["O", 0.6272, 0.1265, 0.6083], ["O", 0.4475, 0.1333, 0.9055], ["Mg", 0.086, 0.3278, 0.8962], ["O", 0.1557, 0.1822, 0.6739], ["O", 0.7692, 0.2599, 0.9154], ["O", 0.5408, 0.4168, 0.7098], ["O", 0.5069, 0.8939, 0.8909], ["O", 0.2535, 0.3072, 0.8911]]}, "structure_after_r2scan": {"lattice_angstrom": [[11.361, 0.0, 0.0], [0.0, 11.361, 0.0], [0.0, 0.0, 32.448]], "sites_fractional": [["Ge", 0.0026, 0.008, 0.4375], ["Ge", 0.2141, 0.22, 0.442], ["Ge", 0.9812, 0.5284, 0.4474], ["Ge", 0.2825, 0.759, 0.4349], ["Ge", 0.5086, 0.9868, 0.4418], ["Ge", 0.7336, 0.2256, 0.4372], ["Ge", 0.5215, 0.5175, 0.4317], ["Ge", 0.7273, 0.7389, 0.4551], ["Ge", 0.113, 0.3825, 0.4005], ["Ge", 0.3737, 0.1185, 0.3982], ["Ge", 0.1281, 0.8737, 0.3972], ["Ge", 0.3777, 0.6198, 0.3892], ["Ge", 0.6341, 0.3738, 0.3934], ["Ge", 0.8773, 0.1249, 0.3924], ["Ge", 0.637, 0.8642, 0.3949], ["Ge", 0.8596, 0.6437, 0.3963], ["Ge", 0.0007, 0.2557, 0.3517], ["Ge", 0.251, 0.9981, 0.3519], ["Ge", 0.0001, 0.7507, 0.3525], ["Ge", 0.2438, 0.4933, 0.3516], ["Ge", 0.4977, 0.2488, 0.3529], ["Ge", 0.7491, 0.9981, 0.3509], ["Ge", 0.5034, 0.7535, 0.35], ["Ge", 0.7562, 0.5031, 0.351], ["Ge", 0.125, 0.125, 0.3064], ["Ge", 0.375, 0.375, 0.3064], ["Ge", 0.125, 0.625, 0.3064], ["Ge", 0.375, 0.875, 0.3064], ["Ge", 0.625, 0.125, 0.3064], ["Ge", 0.875, 0.375, 0.3064], ["Ge", 0.625, 0.625, 0.3064], ["Ge", 0.875, 0.875, 0.3064], ["Ge", 0.0, 0.0, 0.2626], ["Ge", 0.25, 0.25, 0.2626], ["Ge", 0.0, 0.5, 0.2626], ["Ge", 0.25, 0.75, 0.2626], ["Ge", 0.5, 0.0, 0.2626], ["Ge", 0.75, 0.25, 0.2626], ["Ge", 0.5, 0.5, 0.2626], ["Ge", 0.75, 0.75, 0.2626], ["Ge", 0.125, 0.375, 0.2188], ["Ge", 0.375, 0.125, 0.2188], ["Ge", 0.125, 0.875, 0.2188], ["Ge", 0.375, 0.625, 0.2188], ["Ge", 0.625, 0.375, 0.2188], ["Ge", 0.875, 0.125, 0.2188], ["Ge", 0.625, 0.875, 0.2188], ["Ge", 0.875, 0.625, 0.2188], ["Ge", 0.0, 0.25, 0.1751], ["Ge", 0.25, 0.0, 0.1751], ["Ge", 0.0, 0.75, 0.1751], ["Ge", 0.25, 0.5, 0.1751], ["Ge", 0.5, 0.25, 0.1751], ["Ge", 0.75, 0.0, 0.1751], ["Ge", 0.5, 0.75, 0.1751], ["Ge", 0.75, 0.5, 0.1751], ["Ge", 0.125, 0.125, 0.1313], ["Ge", 0.375, 0.375, 0.1313], ["Ge", 0.125, 0.625, 0.1313], ["Ge", 0.375, 0.875, 0.1313], ["Ge", 0.625, 0.125, 0.1313], ["Ge", 0.875, 0.375, 0.1313], ["Ge", 0.625, 0.625, 0.1313], ["Ge", 0.875, 0.875, 0.1313], ["Ge", 0.9989, 0.0012, 0.0851], ["Ge", 0.2531, 0.2451, 0.0867], ["Ge", 0.9989, 0.4963, 0.0899], ["Ge", 0.2507, 0.7502, 0.086], ["Ge", 0.4991, 0.0026, 0.0861], ["Ge", 0.7517, 0.2493, 0.0872], ["Ge", 0.4982, 0.5043, 0.0862], ["Ge", 0.7481, 0.7541, 0.0867], ["Ge", 0.1144, 0.3659, 0.046], ["Ge", 0.3607, 0.1087, 0.0405], ["Ge", 0.1235, 0.8739, 0.0414], ["Ge", 0.3742, 0.6268, 0.0391], ["Ge", 0.6263, 0.3767, 0.045], ["Ge", 0.8698, 0.124, 0.0392], ["Ge", 0.6255, 0.8787, 0.0402], ["Ge", 0.8767, 0.6227, 0.0479], ["Ge", 0.9768, 0.266, 0.9955], ["Ge", 0.2538, 0.9516, 0.9865], ["Ge", 0.0073, 0.726, 0.0014], ["Ge", 0.2195, 0.5067, 0.0052], ["Ge", 0.5082, 0.2383, 0.0064], ["Ge", 0.7212, 0.0293, 0.9931], ["Ge", 0.4894, 0.771, 0.9946], ["Ge", 0.772, 0.4861, 0.0042], ["O", 0.4724, 0.3021, 0.9581], ["Ta", 0.8455, 0.3659, 0.5296], ["Ta", 0.3652, 0.1568, 0.767], ["Mg", 0.7485, 0.6843, 0.8433], ["Mg", 0.8963, 0.9098, 0.5296], ["O", 0.2327, 0.4525, 0.713], ["O", 0.5094, 0.7308, 0.5442], ["O", 0.3579, 0.3462, 0.7893], ["O", 0.0243, 0.0252, 0.5478], ["Mg", 0.401, 0.8326, 0.5102], ["O", 0.4559, 0.9445, 0.5782], ["O", 0.1223, 0.6235, 0.9831], ["Ta", 0.156, 0.6771, 0.5291], ["Mg", 0.5892, 0.2671, 0.5812], ["O", 0.9938, 0.3056, 0.5364], ["O", 0.3534, 0.6509, 0.926], ["Ta", 0.0877, 0.7719, 0.7392], ["O", 0.6267, 0.8515, 0.6228], ["O", 0.0966, 0.1232, 0.4613], ["Mg", 0.7445, 0.7083, 0.9418], ["O", 0.4132, 0.8762, 0.6612], ["O", 0.1736, 0.8606, 0.9493], ["Mg", 0.885, 0.2707, 0.7554], ["O", 0.5589, 0.2875, 0.86], ["Mg", 0.9396, 0.5653, 0.6701], ["Mg", 0.6422, 0.3264, 0.7546], ["O", 0.1875, 0.1645, 0.7662], ["Mg", 0.9407, 0.8268, 0.9021], ["Ta", 0.7685, 0.604, 0.5775], ["O", 0.2562, 0.9575, 0.869], ["Ta", 0.0534, 0.5717, 0.8565], ["Ta", 0.412, 0.0188, 0.8676], ["O", 0.5126, 0.7967, 0.7569], ["O", 0.4013, 0.8549, 0.4459], ["O", 0.5152, 0.9779, 0.497], ["O", 0.4249, 0.4511, 0.5546], ["Mg", 0.2297, 0.1417, 0.6224], ["O", 0.6139, 0.14, 0.9816], ["Mg", 0.7815, 0.1079, 0.5925], ["Ta", 0.6714, 0.1084, 0.807], ["O", 0.9923, 0.3376, 0.7087], ["Mg", 0.4153, 0.762, 0.5967], ["O", 0.6438, 0.6045, 0.6164], ["O", 0.1978, 0.7732, 0.7819], ["Mg", 0.3138, 0.2344, 0.944], ["Mg", 0.5357, 0.5724, 0.5194], ["O", 0.85, 0.6848, 0.6372], ["O", 0.3631, 0.1375, 0.8275], ["Ta", 0.3819, 0.44, 0.6086], ["O", 0.957, 0.2204, 0.8616], ["Ta", 0.5833, 0.4495, 0.8477], ["Mg", 0.1451, 0.9983, 0.914], ["Mg", 0.7477, 0.0701, 0.7018], ["O", 0.2704, 0.949, 0.5165], ["O", 0.9511, 0.8343, 0.7591], ["O", 0.1607, 0.5441, 0.8999], ["Mg", 0.2413, 0.8836, 0.6682], ["O", 0.9431, 0.1135, 0.7353], ["Mg", 0.3701, 0.3047, 0.8499], ["O", 0.1275, 0.5267, 0.8089], ["O", 0.5902, 0.6318, 0.864], ["O", 0.6064, 0.6289, 0.4586], ["O", 0.7568, 0.8669, 0.6963], ["Mg", 0.8225, 0.4181, 0.9205], ["O", 0.9168, 0.4236, 0.7821], ["Ta", 0.4641, 0.713, 0.8903], ["O", 0.831, 0.136, 0.6504], ["Ta", 0.3821, 0.427, 0.7401], ["O", 0.5585, 0.0106, 0.836], ["Mg", 0.3887, 0.0714, 0.5373], ["O", 0.4102, 0.5803, 0.7561], ["Ta", 0.5049, 0.0056, 0.6311], ["Mg", 0.1821, 0.6971, 0.9294], ["Mg", 0.4888, 0.9183, 0.7183], ["O", 0.1615, 0.541, 0.5584], ["O", 0.739, 0.4554, 0.8671], ["O", 0.4269, 0.4742, 0.8685], ["O", 0.3985, 0.8903, 0.9792], ["O", 0.2588, 0.258, 0.4917], ["O", 0.231, 0.1168, 0.5637], ["O", 0.2811, 0.7042, 0.4876], ["O", 0.2575, 0.7706, 0.5674], ["O", 0.9176, 0.7512, 0.9574], ["O", 0.519, 0.3623, 0.6298], ["Mg", 0.3081, 0.4718, 0.9124], ["O", 0.9131, 0.9343, 0.4707], ["Mg", 0.205, 0.8129, 0.8416], ["O", 0.7452, 0.9979, 0.5465], ["O", 0.2318, 0.084, 0.957], ["O", 0.256, 0.342, 0.6204], ["O", 0.5741, 0.05, 0.6879], ["O", 0.8819, 0.3877, 0.9819], ["O", 0.7614, 0.2496, 0.8006], ["Mg", 0.4973, 0.2247, 0.6763], ["O", 0.3675, 0.0093, 0.7468], ["O", 0.8782, 0.4522, 0.4778], ["O", 0.7551, 0.2582, 0.7141], ["Mg", 0.589, 0.2239, 0.9206], ["O", 0.7792, 0.7492, 0.5533], ["O", 0.7643, 0.0664, 0.8591], ["O", 0.8999, 0.4983, 0.5702], ["O", 0.802, 0.4393, 0.6579], ["O", 0.0494, 0.8026, 0.5425], ["O", 0.7288, 0.0111, 0.7669], ["O", 0.6939, 0.5046, 0.5386], ["O", 0.3937, 0.1249, 0.6389], ["O", 0.6483, 0.6382, 0.6961], ["O", 0.7404, 0.5408, 0.9545], ["Ta", 0.8752, 0.1314, 0.8993], ["O", 0.1315, 0.9367, 0.7158], ["Mg", 0.2174, 0.5881, 0.6681], ["O", 0.7721, 0.7935, 0.8889], ["O", 0.1776, 0.7369, 0.6896], ["Ta", 0.1645, 0.9416, 0.5616], ["Mg", 0.6301, 0.485, 0.6644], ["Mg", 0.8813, 0.5954, 0.7777], ["Mg", 0.6331, 0.8607, 0.5575], ["Mg", 0.1082, 0.1745, 0.5247], ["O", 0.062, 0.6179, 0.4814], ["O", 0.3732, 0.2491, 0.7176], ["Mg", 0.6431, 0.1049, 0.5107], ["O", 0.0835, 0.7438, 0.8761], ["O", 0.3629, 0.588, 0.6323], ["O", 0.4647, 0.4585, 0.4768], ["O", 0.9099, 0.6355, 0.836], ["O", 0.5039, 0.2059, 0.5337], ["Mg", 0.8641, 0.3625, 0.836], ["O", 0.5687, 0.7314, 0.9486], ["O", 0.0015, 0.2209, 0.9431], ["O", 0.1842, 0.9599, 0.6195], ["O", 0.7582, 0.0046, 0.9406], ["Ta", 0.0993, 0.0974, 0.7237], ["Mg", 0.1314, 0.3503, 0.668], ["O", 0.083, 0.5113, 0.6462], ["O", 0.9969, 0.3033, 0.6264], ["O", 0.3654, 0.7408, 0.844], ["O", 0.0036, 0.6162, 0.7307], ["O", 0.7391, 0.6922, 0.7818], ["Mg", 0.374, 0.733, 0.7818], ["O", 0.7634, 0.2501, 0.4909], ["O", 0.6262, 0.1154, 0.4481], ["Mg", 0.0551, 0.4379, 0.5906], ["O", 0.7603, 0.2762, 0.5704], ["Mg", 0.6747, 0.9344, 0.8906], ["O", 0.9786, 0.9959, 0.9021], ["Mg", 0.5899, 0.6442, 0.7545], ["Mg", 0.072, 0.4602, 0.754], ["Ta", 0.878, 0.2921, 0.6657], ["O", 0.5457, 0.1819, 0.7742], ["Mg", 0.7785, 0.8449, 0.7567], ["O", 0.6009, 0.4636, 0.7909], ["Mg", 0.4067, 0.3305, 0.5093], ["O", 0.2592, 0.4098, 0.9663], ["O", 0.9662, 0.4398, 0.8812], ["Ta", 0.7106, 0.7508, 0.6593], ["O", 0.6147, 0.1175, 0.61], ["O", 0.4435, 0.1184, 0.9091], ["Mg", 0.0825, 0.3166, 0.8972], ["O", 0.1488, 0.1705, 0.676], ["O", 0.7648, 0.2492, 0.9181], ["O", 0.5328, 0.4026, 0.7112], ["O", 0.4982, 0.8789, 0.8924], ["O", 0.2517, 0.302, 0.8927]]}, "definitions": "The barrier for holes is the channel's valence edge less the insulator's, and that for electrons is the insulator's conduction edge less the channel's. By our own rule, the glass's valence edge passes over one filled level for every 20 anions, which in oxides usually puts it 0.2 to 0.7 eV under the highest, and with nitrogen can put it further. Its conduction edge passes over up to as many empty levels that are spread over fewer than ten atoms.", "run_times": ["r²SCAN and HSE06 on the channel's crystal in our DFT code (8 atoms): 44 s on 16 vCPUs (Intel Xeon).", "melt, quench and vibrations of the glass with PET-MAD, 6 runs (115 atoms): 2,219 to 2,625 s each on 4 vCPUs (AMD EPYC).", "r²SCAN relaxation of the glass in our DFT code, 6 runs (115 atoms): 159 to 523 s each on 16 vCPUs (AMD EPYC).", "levels of the glass in our DFT code, once with HSE06 and twice with dielectric-dependent PBE0, 6 runs (115 atoms): 299 to 588 s each on 16 vCPUs (AMD EPYC).", "melt and quench of the insulator on the channel with PET-MAD, 10 runs (251 atoms): 782 to 1,534 s each on 16 vCPUs (AMD EPYC, Intel Xeon).", "r²SCAN relaxation of the stack in our DFT code, 10 runs (251 atoms): 276 to 658 s each on 16 vCPUs (AMD EPYC, Intel Xeon)."]}